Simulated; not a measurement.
{"formula": "CaThP2", "space_group": "R-3m", "property": "band gap", "method": {"name": "HSE06, without phonons or spin–orbit coupling, but for the values that name the coupling", "program": "dft", "known_error": "In our tests on 27 semiconductors to which it gave under 1 eV, HSE06 missed the measured gap by 0.2 eV on average."}, "notes": ["The change that spin–orbit coupling makes to the gap is from HSE06 made self-consistent with it.", "In our tests on 16 gaps under 4 eV, HSE06 with the coupling was 0.2 eV narrower than measured on average, and it can be 1 eV narrower in an ionic crystal.", "Coordinates of k are in the reciprocal axes of the conventional cell."], "values": {"band_gap_eV": 0.83, "gap_type": "indirect", "valence_top_at": "Γ", "conduction_bottom_at": "zone-boundary point k = (0, 0.5, 1)", "least_direct_gap_eV": 1.29, "least_direct_gap_at": "zone-boundary point k = (0, 0.5, 1)", "band_gap_with_spin_orbit_eV": 0.77, "least_direct_gap_with_spin_orbit_eV": 1.18}, "structure": {"cell": {"a": 4.186, "c": 20.13}, "sites": [["Ca", "3a", 0, 0, 0], ["Th", "3b", 0, 0, 0.5], ["P", "6c", 0, 0, 0.2465]], "relaxed_in": "r²SCAN+rVV10", "starting_structure": "a calculated one from the Alexandria database"}, "ground_state": {"method": "r²SCAN+rVV10", "program": "dft", "energy_above_hull_meV_per_atom": 0, "band_gap_eV": 0.66, "band_gap_with_spin_orbit_eV": 0.6, "magnetic_order": "none"}, "run_times": {"this_property": ["HSE06 single point with band energies (4 atoms, 196 k-points, bands at 4 k-points): 16 s on 16 vCPUs (Intel Xeon).", "HSE06 single point (4 atoms, 32 k-points): 6 s on 16 vCPUs (Intel Xeon).", "HSE06+SOC single point (4 atoms, 32 k-points): 17 s on 16 vCPUs (Intel Xeon).", "Together these used 10 vCPU-minutes."]}}